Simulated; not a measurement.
{"formula": "Hf3GeO8", "space_group": "P-43m", "property": "quasiparticle band gap", "method": {"name": "G₀W₀ from r²SCAN, without phonons or spin–orbit coupling, but for the values that name the coupling", "program": "dft", "known_error": "In our tests on 47 oxides of early transition metals, G₀W₀ from r²SCAN was nearly always too wide: by 0.3 eV on average against ten band gaps, and by 1.2 against 37 edges of absorption. With Ti, V or Cr that is probably partly because our basis is incomplete."}, "notes": ["For the gap with spin–orbit coupling, each band edge is moved as the coupling moves it in r²SCAN.", "Excitons absorb light below this gap: by some tens of meV in a covalent semiconductor, by up to several tenths of an eV in an oxide, and by 1 to 4 eV where molecular ions or separate groups, such as NO₂⁻ or VO₄³⁻, hold them.", "The DFT code gives the quasiparticle levels, and our own scripts extrapolate them in plane waves and k-points and interpolate them onto a denser mesh of k-points.", "Coordinates of k are in the reciprocal axes of the conventional cell."], "structure": {"cell": {"a": 5.036}, "sites": [["Hf", "3c", 0, 0.5, 0.5], ["Ge", "1a", 0, 0, 0], ["O", "4e", 0.2043, 0.2043, 0.2043], ["O", "4e", 0.6997, 0.6997, 0.6997]], "relaxed_in": "r²SCAN", "starting_structure": "a calculated one from the Alexandria database"}, "values": {"band_gap_eV": 6.57, "gap_type": "indirect, but nearly direct", "valence_top_at": "X", "conduction_bottom_at": "Γ", "least_direct_gap_eV": 6.61, "least_direct_gap_at": "Γ", "numerical_error_eV": 0.07, "quasiparticle_weight_at_valence_top": 0.78, "quasiparticle_weight_at_conduction_bottom": 0.83, "gap_between_the_same_states_in_r²SCAN_eV": 4.9, "gap_between_the_same_states_with_bare_exchange_eV": 15.4, "band_gap_with_spin_orbit_eV": 6.57, "least_direct_gap_with_spin_orbit_eV": 6.61}, "ground_state": {"method": "r²SCAN", "program": "dft", "energy_above_hull_meV_per_atom": 13, "band_gap_eV": 4.9, "band_gap_with_spin_orbit_eV": 4.89, "magnetic_order": "none"}, "notes_on_the_results": {"notes": ["Other k-points, in another valley or along a flat band, lie so near an edge in energy that whether the gap is direct is too close to tell. Taken at face value, the valence band is 0.03 eV lower at a point near k = (0.25, 0, 0) than at X.", "On 64 k-points, with the screening and the empty bands cut off at 100 eV, G₀W₀'s gap is an unconverged 6.16 eV. Extrapolating the mesh, from 16 and 64 points, changes that by 0.00 eV. Extrapolating the basis, by runs with harder PAW files and cutoffs of up to 400 eV on a coarser mesh, and by a remainder that is fitted to higher cutoffs in small cells, changes it by +0.41 eV. The numerical error is about ±0.07 eV, mostly from the basis.", "Spin–orbit coupling changes r²SCAN's gap by under 0.02 eV."]}, "run_times": {"this_property": ["G₀W₀@r²SCAN quasiparticle energies with their ground state, 5 runs (12 atoms): from 8 s (4 k-points, 360 bands, 100 eV screening cutoff) to 62 s (4×4×4 k-mesh, 360 bands, 100 eV screening cutoff) on 4 vCPUs (AMD EPYC), summing to 2.7 min.", "G₀W₀@r²SCAN quasiparticle energies with their ground state (12 atoms, 4 k-points, 2,391 bands, 400 eV screening cutoff): 57 s on 16 vCPUs (AMD EPYC).", "r²SCAN single point with band energies, 2 runs (12 atoms, 5×5×5 k-mesh): 7 s (bands at 2 k-points) and 8 s (bands at 6 k-points) on 4 vCPUs (AMD EPYC).", "r²SCAN+SOC single point with band energies (12 atoms, 5×5×5 k-mesh, with a search for the band edges over many further k-points): 11 s on 16 vCPUs (AMD EPYC).", "Together these used 30 vCPU-minutes."]}}